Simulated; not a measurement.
{"formula": "Ba5Re3O15F", "space_group": "P6_3cm", "property": "elastic stiffness", "method": {"name": "r²SCAN, from the stresses under strains of about 1% with the atoms relaxed, at 0 K", "program": "dft", "known_error": "In our tests of r²SCAN on semiconductors and insulators without moments, the bulk modulus was typically 6% from the measured one (167 crystals), and the shear modulus 4%, mostly too high (57)."}, "notes": ["The constants are the independent ones, in Voigt's notation, with x along a and y in the plane of a and b.", "The first three moduli are a polycrystal's, as Hill's means of Reuss's and Voigt's bounds, and they give the sound speeds and the Debye temperature. The hydrostatic bulk modulus is a single crystal's, in the limit of zero pressure. The minimum conductivity is Cahill's estimate of what vibrations alone would carry in the same solid fully disordered, at high temperature, and isn't the crystal's.", "An elastically stable crystal can still have unstable vibrations.", "The values leave out spin–orbit coupling.", "The remaining notes are on the crystal's structure and ground state.", "The gap in r²SCAN is typically 20 to 30% too narrow, by our tests."], "structure": {"cell": {"a": 10.823, "c": 7.925}, "sites": [["Ba", "4b", "1/3", "2/3", 0], ["Ba", "6c", 0.255, 0, 0.2382], ["Re", "6c", 0.389, 0, 0.7946], ["O", "6c", 0.2899, 0, 0.6212], ["O", "12d", 0.132, 0.5558, 0.2544], ["O", "12d", 0.1324, 0.3867, 0.9355], ["F", "2a", 0, 0, 0.261]], "relaxed_in": "r²SCAN", "starting_structure": "a calculated one from the Open Quantum Materials Database"}, "values": {"bulk_modulus_GPa": 62.1, "shear_modulus_GPa": 23.7, "young_modulus_GPa": 63.2, "poisson_ratio": 0.33, "elastically_stable": true, "elastic_constants_GPa": {"C11": 106, "C12": 50.6, "C13": 44.7, "C33": 77.0, "C44": 21.4}, "density_g_per_cm3": 6.21, "hydrostatic_bulk_modulus_GPa": 61.1, "bulk_modulus_bounds_GPa": [61.1, 63.2], "shear_modulus_bounds_GPa": [23.5, 24.0], "universal_anisotropy_index": 0.14, "bulk_over_shear_modulus": 2.62, "young_moduli_along_x_y_z_GPa": [72.2, 72.2, 51.4], "linear_compressibilities_along_x_y_z_per_TPa": [4.01, 4.01, 8.33], "longitudinal_sound_speed_km_per_s": 3.89, "transverse_sound_speed_km_per_s": 1.95, "mean_sound_speed_km_per_s": 2.19, "debye_temperature_K": 255, "minimum_lattice_thermal_conductivity_W_per_m_K": 0.66}, "ground_state": {"method": "r²SCAN", "program": "dft", "energy_above_hull_meV_per_atom": 0, "magnetic_order": "none"}, "run_times": {"this_property": ["r²SCAN relaxation in a fixed cell for the elastic constants, 5 runs (48 atoms, 36 k-points): from 45 s (4 steps) to 94 s (6 steps) on 16 vCPUs (AMD EPYC), summing to 5.3 min."]}}